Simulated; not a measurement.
{"formula": "BiCrNbO6", "space_group": "Cmm2", "property": "lattice thermal conductivity", "of": {"temperature_K": 600}, "method": {"name": "the phonons' Boltzmann equation with three-phonon, four-phonon and isotope scattering but none by spins, and wave-like tunnelling between branches, on forces from r²SCAN+U", "program": "The DFT code, phono3py 4.13 and FourPhonon 1.3, with our own scripts for the force constants", "known_error": "In our test of r²SCAN near 300 K on 7 crystals with such strongly damped phonons, it was typically a factor of 1.4 from the measured value, and mostly too low. None of those was a metal or a magnet, or held hydrogen."}, "notes": ["The crystal is taken as perfectly ordered, and any mixing of its elements on one kind of site, as in a solid solution, would usually lower the conductivity, and greatly if their masses differ widely.", "The conductivity is a mean over directions, for the perfect lattice as it is at 0 K, whether or not that survives to this temperature.", "The force constants were fitted to the forces in 40 randomly displaced supercells, without the long-range forces of Born charges, for which the crystal's gap in r²SCAN+U is too narrow.", "The forces are those of the ferrimagnetic state that was calculated, at 0 K. Heat that the spins carry is left out, and so is their scattering of phonons. That scattering would lower the lattice's part, above all where the spins are disordered. In our test at 300 K, MnF₂, MnO and MnTe, and NiO and Fe₂O₃ with a U, came out at 0.7 to 1.4 times their measured conductivities, but Cr₂O₃ at 3.4 times.", "The strongest bonds set the cubic forces' share, which says little of a loosely held atom.", "The carriers' medians are weighted by the heat that each mode carries, and that of the free path needn't be the product of the other two. These medians follow whichever modes still carry the heat, so more scattering can raise them.", "Branches are counted from the lowest at each wavevector.", "The phonons' mesh has 350 wavevectors, and a listed mode's share of the heat is that of all its equivalent wavevectors together. The modes nearest Γ also stand for the longer waves that the mesh misses, so their shares, and those of the lowest frequencies, depend on the mesh. The four-phonon rates are sampled at random, so the lifetime and share of a mode that is scattered mostly that way can be far off.", "Tunnelling between branches is in the conductivity, and is left out of the shares of the heat and of the medians.", "An element's sites are numbered in the order in which the structure lists them.", "The heat capacity and the diffusivity too are the vibrations' alone.", "Wavevectors q are in the reciprocal axes of the conventional cell.", "The vibrations are calculated without spin–orbit coupling, which can shift them with such heavy atoms.", "The remaining notes are on the crystal's structure and ground state.", "In our tests on oxides, the gap in r²SCAN with a U missed measured ones by 0.5 eV on average, and was about as often too wide as too narrow.", "r²SCAN+U can choose the wrong magnetic order, or give one to a crystal that really has none."], "caution": "Some of these results are doubtful; see the notes after them.", "values": {"conductivity_W_per_m_K": 2.3, "conductivity_by_axis_W_per_m_K": {"a": 2.3, "b": 2.2, "c": 2.5}, "isotopically_pure_conductivity_W_per_m_K": 2.3, "conductivity_in_100_nm_grains_W_per_m_K": 2.1, "frequency_below_which_heat_is_carried_in_100_nm_grains_cm-1": {"50%": 80, "90%": 360}, "percent_of_heat_by_the_lowest_three_branches_in_100_nm_grains": 40, "lattice_thermal_diffusivity_mm2_per_s": 0.74, "isochoric_heat_capacity_MJ_per_m3_K": 3.17, "heat_carriers": {"median_free_path_nm": 4.9, "median_speed_km_per_s": 2.6, "median_lifetime_ps": 1.7, "percent_of_heat_capacity_that_carries_half_the_heat": 1.4}, "frequency_below_which_heat_is_carried_cm-1": {"50%": 74, "90%": 314}, "percent_of_heat_by_frequency_cm-1": {"0 to 100": 67, "100 to 200": 15, "200 to 300": 7, "300 to 400": 4, "400 to 500": 2, "500 to 600": 2, "over 600": 3}, "percent_of_heat_by_branch": {"1": 19, "2": 17, "3": 8, "4": 8, "5": 18, "6": 3, "7 to 54": 26}, "modes_that_carry_the_most_heat": [{"branch": 5, "at": "q = (0, 0, 1/5)", "equivalent_wavevectors": 2, "frequency_cm-1": 52, "speed_km_per_s": 7.2, "lifetime_ps": 12, "percent_of_heat": 6.4}, {"branch": 1, "at": "q = (0, 0, 1/5)", "equivalent_wavevectors": 2, "frequency_cm-1": 21, "speed_km_per_s": 2.8, "lifetime_ps": 43, "percent_of_heat": 3.5}, {"branch": 1, "at": "q = (1/7, 0, 0)", "equivalent_wavevectors": 2, "frequency_cm-1": 16, "speed_km_per_s": 2.1, "lifetime_ps": 63, "percent_of_heat": 3.1}, {"branch": 2, "at": "q = (0, 0, 1/5)", "equivalent_wavevectors": 2, "frequency_cm-1": 25, "speed_km_per_s": 3.1, "lifetime_ps": 28, "percent_of_heat": 2.8}, {"branch": 2, "at": "q = (0, 1/5, 0)", "equivalent_wavevectors": 2, "frequency_cm-1": 23, "speed_km_per_s": 3.0, "lifetime_ps": 16, "percent_of_heat": 2.5}, {"branch": 1, "at": "q = (1/7, 0, 1/5)", "equivalent_wavevectors": 4, "frequency_cm-1": 26, "speed_km_per_s": 2.4, "lifetime_ps": 21, "percent_of_heat": 2.5}, {"branch": 2, "at": "q = (0, 1/5, 1/5)", "equivalent_wavevectors": 4, "frequency_cm-1": 46, "speed_km_per_s": 4.0, "lifetime_ps": 6.0, "percent_of_heat": 2.4}, {"branch": 5, "at": "q = (1/7, 0, 1/5)", "equivalent_wavevectors": 4, "frequency_cm-1": 74, "speed_km_per_s": 6.2, "lifetime_ps": 2.5, "percent_of_heat": 1.9}], "heat_capacity_weighted_anharmonic_linewidth_percent_of_frequency": 5.8, "cubic_forces_at_classical_thermal_displacements_percent_of_harmonic": 20, "four_phonon_percent_of_heat_carrying_phonons_scattering": 19, "tunnelling_percent_of_conductivity": 33}, "structure": {"cell": {"a": 6.701, "b": 6.844, "c": 9.562}, "sites": [["Bi", "2a", 0, 0, 0], ["Bi", "2b", 0, 0.5, 0.4867], ["Cr", "2a", 0, 0, 0.3298], ["Cr", "2b", 0, 0.5, 0.8172], ["Nb", "2a", 0, 0, 0.6621], ["Nb", "2b", 0, 0.5, 0.1525], ["O", "4d", 0.1841, 0, 0.4907], ["O", "4d", 0.2074, 0, 0.7953], ["O", "4d", 0.2098, 0, 0.1827], ["O", "4e", 0, 0.2958, 0.3191], ["O", "4e", 0, 0.3027, 0.6607], ["O", "4e", 0, 0.328, 0.9906]], "relaxed_in": "r²SCAN+U (U = 1 eV on Cr)", "starting_structure": "a calculated one from the Alexandria database"}, "ground_state": {"method": "r²SCAN+U", "program": "dft", "energy_above_hull_meV_per_atom": 120, "magnetic_order": "ferrimagnetic"}, "notes_on_the_results": {"notes": ["The conductivity would be 19% higher without four-phonon scattering, and 1% lower in the relaxation-time approximation.", "Our own correction for the longest sound waves, which phono3py's mesh samples poorly, gives 8% of the conductivity.", "The grains' walls are taken to scatter every phonon. The conductivity in grains includes 0.78 W/(m K) of tunnelling, which was calculated again with the walls' scattering added to the modes' widths.", "Tunnelling isn't calculated again for the mean values without four-phonon scattering and with one isotope of each element, but is held at 0.78 W/(m K).", "By the fitted force constants, the lowest optical mode at Γ is 48 cm⁻¹, moving the atoms mostly along b, with 67% of its kinetic energy on Bi (34% on Bi1 and 33% on Bi2) and 31% on Nb (19% on Nb2 and 12% on Nb1); and the lowest mode of the waves that double the cell, at q = (0, 0, 1/2), is 39 cm⁻¹, moving the atoms mostly along a, with 83% of its kinetic energy on Bi (81% on Bi1). Under 40 cm⁻¹ the fit can be off by tens of cm⁻¹, and can hide a weak instability. A mode can be low because its atoms are heavy, so these shares needn't show which atom is held most loosely. But a separate calculation by frozen waves gave 27 cm⁻¹ for the lowest mode of the waves that double the cell. So at least one of the two calculations is off there, and the conductivity may be too.", "At 600 K its phonons are strongly damped. Heat then also shifts their frequencies, which is left out, and can change the value by a third or more.", "A separate calculation of its harmonic spectrum, by frozen waves, found no imaginary mode at its own wavevectors.", "The remaining notes are on the crystal's structure and ground state.", "The crystal's relaxation began in space group P4_2nm with 18 atoms in the primitive cell, and didn't keep that symmetry.", "Its opposed Cr moments are equal, as in an antiferromagnet, and it counts as ferrimagnetic only because no symmetry relates their sites.", "Against the structure on which the magnetic orders were first compared, the lowest one's relaxation strains the crystal by up to 1.1% and shifts atoms by up to 0.15 Å."]}, "run_times": {"this_property": ["Drawing of randomly displaced supercells: 2 s on 4 vCPUs (AMD EPYC).", "r²SCAN+U single point, 44 runs (spin-polarised): from 2.4 min (108 atoms, 18 k-points) to 15 min (180 atoms, 20 k-points) on 16 vCPUs, summing to 5.4 h.", "phono3py and FourPhonon, phonon Boltzmann transport with three-phonon scattering and randomly sampled four-phonon processes, after a fit of force constants to given forces (18 atoms, 350 three-phonon q-points): 3.6 min on 16 vCPUs (Intel Xeon).", "Together these used 87 vCPU-hours."]}}